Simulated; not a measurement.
{"formula": "Ni6RhPt5", "space_group": "Immm", "property": "magnetocrystalline anisotropy and orbital moments", "method": {"name": "r²SCAN with spin–orbit coupling, in the projected form, by second variation, summed by tetrahedra, without the spins' canting", "program": "dft", "known_error": "On 20 ferromagnetic metals in our tests, given their measured structures and orders, it had the measured easy direction for 16 and the anisotropy constant within a factor of two for 10, but another order can reverse its sign. r²SCAN has no unique form for spins that can tilt. On 60 random magnets with small cells, in the DFT code but with smearing, older PAW data and coarser k-meshes, the spin–orbit part in its multicollinear form, which we trust less, differed from the projected form's by a median of 21%, and had the other sign for 6."}, "notes": ["The anisotropy field is 2K/M, the magnetic hardness is √(K/μ₀M²), and the bound on the energy product is for a coercivity as large as that field.", "With so heavy an element, second variation can be a third off a self-consistent result.", "The anisotropy is for 0 K, and includes the dipolar energy. We haven't tested the orbital moments against measurements.", "An element's sites are numbered as they come in the structure.", "The remaining notes are on the crystal's structure and ground state.", "The magnetic orders were compared without spin–orbit coupling, which is strong on Rh, and can change which is lowest.", "r²SCAN can give a metal moments that are too large, or that the real one lacks, and can choose the wrong order."], "values": {"anisotropy_constant_MJ_per_m3": 4.87, "anisotropy_energy_meV_per_magnetic_atom": 0.68, "easy_axis": "b", "direction_is_clear_of_the_k_point_error": true, "anisotropy_field_T": 20, "magnetic_hardness_parameter": 3.96, "bound_on_the_energy_product_kJ_per_m3": 78, "spin_magnetisation_T": 0.62, "orbital_moments_μB": {"spins along b": {"Ni1": 0.061, "Ni2": 0.055, "Rh": 0.049, "Pt1": 0.095, "Pt2": 0.092, "Pt3": 0.086}, "spins along a": {"Ni1": 0.023, "Ni2": 0.025, "Rh": 0.071, "Pt1": 0.116, "Pt2": 0.119, "Pt3": 0.107}}}, "structure": {"cell": {"a": 3.817, "b": 7.143, "c": 11.455}, "sites": [["Ni", "4g", 0, 0.2473, 0], ["Ni", "8l", 0, 0.2513, 0.3339], ["Rh", "2b", 0, 0.5, 0.5], ["Pt", "2c", 0.5, 0.5, 0], ["Pt", "4i", 0, 0, 0.1648], ["Pt", "4j", 0.5, 0, 0.3337]], "relaxed_in": "r²SCAN", "starting_structure": "a calculated one from the Alexandria database"}, "ground_state": {"method": "r²SCAN", "program": "dft", "energy_above_hull_meV_per_atom": 7, "magnetic_order": "ferromagnetic"}, "notes_on_the_results": {"notes": ["Spin–orbit coupling is added to the collinear state by second variation. In r²SCAN the spin moments within atomic spheres are Ni1 1.01, Ni2 0.98, Rh 0.95, Pt1 0.38, Pt2 0.41, Pt3 0.39 μB. The magnetic atoms are taken to be those of Ni1, Ni2 and Rh.", "The easiest direction is b. Spins along a cost 0.68 meV per magnetic atom more, and along c, the hardest, 0.68. The barrier between the first two is K = 4.87 MJ/m³, to within about 0.12 from the k-points and how they are summed.", "In meV per magnetic atom, the energy along a less that along b is made of +0.67 from spin–orbit coupling in second variation with smearing, +0.01 from removing the smearing and +0.00 from the dipolar fields between the atoms (without a sample's shape). Half the change in each element's spin–orbit energy is Ni +0.30, Rh +0.18, Pt +0.19. That splits what two elements cause together equally between them, and would add up to the first part if second order were exact.", "Orbital moments are means over a site's atoms, projected on orthogonalised (Löwdin) atomic orbitals, in second variation, and positive where parallel to the atom's spin.", "The dipolar part is summed over the spin density of the run without spin–orbit coupling. It leaves out each atom's field on itself, taking an atom to be all the points that lie nearest to it.", "In its projected form, r²SCAN sees the spin density only along the direction that is being tested, so a tilt of the spins away from that direction has no exchange field. Symmetry lets the spins cant when they lie along some of these directions. The projected form leaves out the energy of that canting, which can exceed the whole anisotropy, and reverse its sign.", "The finest k-mesh has 9,720 points. The directions' energies are summed on it by tetrahedra, which have no smearing but converge more slowly with the k-mesh. The density, the spin and orbital moments and the elements' shares have a Gaussian smearing of 0.1 eV. The PAW data and the cutoff, of 627 eV, are the defaults of the DFT code."]}, "run_times": {"this_property": ["r²SCAN single point (12 atoms, 360 k-points, spin-polarised): 45 s on 8 vCPUs (Intel Xeon).", "NumPy and SciPy, dipolar sum over the spin density: 5 s on 8 vCPUs (Intel Xeon).", "r²SCAN single point with force-theorem magnetic anisotropy, continued from the converged state, 2 runs (12 atoms, 360 k-points, spin-polarised): 8.2 min (2,880-point k-mesh for the non-self-consistent bands) and 16 min (9,720-point k-mesh for the non-self-consistent bands) on 8 vCPUs (Intel Xeon).", "Together these used 3.4 vCPU-hours."]}}